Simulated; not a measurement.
{"formula": "MoNi9Ge2", "space_group": "P4/mmm", "property": "electric field gradients and quadrupole couplings", "method": {"name": "r²SCAN", "program": "our DFT code", "known_error": "In our tests on 74 crystals, 83 quadrupole couplings of various elements lay typically 10% from the measured ones, and within 25% four times in five, though small ones can be far off."}, "notes": ["The gradients are for atoms at rest. Vzz is the tensor's principal value of largest size. A coupling is the size of eQVzz/h, for the isotope's tabulated quadrupole moment Q (Stone, IAEA, INDC(NDS)-0833, 2021). A site's number counts its element's sites in the structure's order.", "The gradient at Ni1, Ni2, Ni3 and Ni4 is less sure than the known error says. In our repeats of gradients over 0.3 × 10²¹ V/m² that passed our other checks, our DFT code's and VASP's sizes differed by over a quarter at 17 of 48 sites of Ni and 12 of 44 of Ir, against 4% of all others."], "caution": "Some of these results are doubtful; see the notes after them.", "structure": {"cell": {"a": 3.554, "c": 10.677}, "sites": [["Mo", "1a", 0, 0, 0], ["Ni", "1c", 0.5, 0.5, 0], ["Ni", "2e", 0, 0.5, 0.5], ["Ni", "2h", 0.5, 0.5, 0.3336], ["Ni", "4i", 0, 0.5, 0.1676], ["Ge", "2g", 0, 0, 0.3386]], "relaxed_in": "r²SCAN", "starting_structure": "a calculated one from the Alexandria database"}, "values": {"sites": {"Mo": {"Vzz_1e21_V_per_m2": 5.65, "asymmetry": 0.0, "isotope": "95Mo", "quadrupole_coupling_size_MHz": 3.01, "highest_NQR_line_MHz": 0.902}, "Ni1": {"Vzz_1e21_V_per_m2": -2.41, "asymmetry": 0.0, "isotope": "61Ni", "quadrupole_coupling_size_MHz": 9.43, "highest_NQR_line_MHz": 4.71}, "Ni2": {"Vzz_1e21_V_per_m2": -4.76, "asymmetry": 0.13, "isotope": "61Ni", "quadrupole_coupling_size_MHz": 18.6, "highest_NQR_line_MHz": 9.34}, "Ni3": {"Vzz_1e21_V_per_m2": -4.67, "asymmetry": 0.0, "isotope": "61Ni", "quadrupole_coupling_size_MHz": 18.3, "highest_NQR_line_MHz": 9.14}, "Ni4": {"Vzz_1e21_V_per_m2": -4.34, "asymmetry": 0.33, "isotope": "61Ni", "quadrupole_coupling_size_MHz": 17.0, "highest_NQR_line_MHz": 8.64}, "Ge": {"Vzz_1e21_V_per_m2": 0.85, "asymmetry": 0.0, "Vzz_axis": "along c", "isotope": "73Ge", "quadrupole_coupling_size_MHz": 4.04, "highest_NQR_line_MHz": 0.674}}}, "ground_state": {"method": "r²SCAN", "program": "our DFT code", "energy_above_hull_meV_per_atom": 40, "magnetic_order": "none"}, "notes_on_the_results": {"notes": ["By Löwdin's projections, Ge's p orbital along the axis of Vzz holds 1.07 electrons, and the two across it 1.07 each on average. These counts move charge from anions to cations, so they compare only between sites with like neighbours, and to about 0.03 electron. In our tests an imbalance of under 0.2 electron followed the gradient poorly.", "At Mo, Ni1, Ni2, Ni3 and Ni4, a coarser mesh of k-points may change the gradient by up to a quarter, or by 0.04 × 10²¹ V/m² where it is small."]}, "run_times": {"this_property": ["Our DFT code, r²SCAN single point with electric field gradients (12 atoms, 1,296 k-points): 16 s on 16 vCPUs (Intel Xeon).", "Our DFT code, r²SCAN single point with electric field gradients (12 atoms, 726 k-points): 54 s on 4 vCPUs (Intel Xeon).", "Our DFT code, r²SCAN single point (12 atoms, 726 k-points): 89 s on 4 vCPUs (Intel Xeon).", "Together these used 14 vCPU-minutes."]}}